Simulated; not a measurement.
{"formula": "Ti3Ga", "space_group": "P6_3/mmc", "property": "plasma frequency and Fermi velocity", "method": {"name": "r²SCAN", "program": "The DFT code and BoltzTraP2 26.3.1", "known_error": "In our tests on 28 metals, its plasma frequencies missed the measured ones by 13% in the median and were mostly too high, most of all in the magnets Fe and FeSn, at 1.7 and 2.6 times the measured."}, "caution": "Some of these results are doubtful; see the notes after them.", "structure": {"cell": {"a": 5.684, "c": 4.62}, "sites": [["Ti", "6h", 0.8294, 0.6588, 0.25], ["Ga", "2c", "1/3", "2/3", 0.25]], "relaxed_in": "r²SCAN", "starting_structure": "a measured one from the Crystallography Open Database"}, "values": {"plasma_frequency_eV": null, "rms_fermi_velocity_1e5_m_per_s": null, "resistivity_times_mean_free_path_1e-16_ohm_m2": null}, "ground_state": {"method": "r²SCAN", "program": "dft", "energy_above_hull_meV_per_atom": 0, "magnetic_order": "none"}, "notes_on_the_results": {"notes": ["BoltzTraP2 interpolated the bands from 2040 irreducible k-points. The sums over the Fermi surface are at 300 K, without spin–orbit coupling. The plasma frequency is Drude's, unscreened. All electrons are taken to have one mean free path λ, which isn't calculated. Correlations that make electrons heavier are left out. The figures below failed a check, so they are only a guide, and aren't given as values.", "The plasma frequency is 1.95 eV in the ab plane and 2.98 along c, with a root mean square of 2.34. The root-mean-square velocity is 2.44 × 10⁵ m/s.", "The resistivity times λ is 32.9 × 10⁻¹⁶ Ω m² in the ab plane and 15.6 along c, with a harmonic mean of 24.0.", "These figures aren't settled: between the two densest k-meshes that were used, the lowest, the middle and the highest plasma frequency differ by 0.01, 0.01 and 0.39 eV, and their root mean square by 7%.", "A check of the slopes at some points suggests that the interpolation makes the plasma frequency about 4% too low."]}, "run_times": {"this_property": ["r²SCAN single point with band energies, 2 runs (8 atoms, 441 k-points): 18 s (bands at 60 k-points) and 27 s (bands at 152 k-points) on 4 vCPUs (AMD EPYC).", "r²SCAN single point with band energies, 7 runs (8 atoms, 441 k-points): from 5 s (bands at 320 k-points) to 20 s (bands at 2,040 k-points) on 16 vCPUs, summing to 76 s.", "BoltzTraP2, band interpolation and Boltzmann transport, 5 runs (8 atoms, 10 bands): from 5 s (60 irreducible k-points) to 47 s (2,040 irreducible k-points) on 4 vCPUs (AMD EPYC), summing to 74 s.", "Together these used 28 vCPU-minutes."]}}